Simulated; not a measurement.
{"formula": "BaZn2AlSi", "space_group": "Imm2", "property": "Bader charges", "method": {"name": "r²SCAN, with Bader's analysis of the density", "program": "our DFT code", "known_error": "In our tests on over 100 crystals, our DFT code's and VASP's mean charges of an element differed by 0.01 e in the median, and by about 0.3 e at most, in perchlorates, where our DFT code's match a calculation with all the electrons."}, "notes": ["Sites are numbered by element in the order of the structure's list, and are given only where an element's atoms differ by 0.05 e or more.", "A Bader charge is not an oxidation state: in a salt it's usually smaller, and in an alloy it also counts how the atoms share the space.", "Our own script averages the atoms' charges, and gives any maximum of the density on a bond between two like atoms of a non-metal or metalloid to those atoms.", "Electrons between the atoms, as in an electride, count as an atom's unless the density has a maximum there."], "structure": {"cell": {"a": 4.323, "b": 4.417, "c": 11.137}, "sites": [["Ba", "2a", 0, 0, 0], ["Zn", "2a", 0, 0, 0.3805], ["Zn", "2b", 0, 0.5, 0.7498], ["Al", "2b", 0, 0.5, 0.2502], ["Si", "2a", 0, 0, 0.6171]], "relaxed_in": "r²SCAN", "starting_structure": "a calculated one from the Alexandria database"}, "values": {"mean_charges_e": {"Ba": 1.18, "Zn": -0.34, "Al": 0.96, "Si": -1.47}, "charges_of_unlike_sites_e": {"Zn1": -0.58, "Zn2": -0.1}, "mean_basin_volumes_Å3": {"Ba": 25.2, "Zn": 19.5, "Al": 14.2, "Si": 27.9}}, "ground_state": {"method": "r²SCAN", "program": "our DFT code", "energy_above_hull_meV_per_atom": 27, "magnetic_order": "none"}, "run_times": {"this_property": ["Our DFT code, r²SCAN single point with Bader charges (5 atoms, 864 k-points): 30 s on 4 vCPUs (AMD EPYC)."]}}